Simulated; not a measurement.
{"material": "amorphous Zr₀.₉La₀.₁O₁.₉₅ on GaN", "family": "amorphous insulators on GaN and silicon carbide", "design": {"channel": "GaN", "host": "Zr", "guest": "La", "share": 0.1, "nitrogen": 0}, "what": "one periodic stack of amorphous Zr₀.₉La₀.₁O₁.₉₅ and GaN(0001), with two interfaces", "formula": "Ga120La4Zr32H18N120O79", "method": "Quenched from the melt with the learned potential PET-MAD, and partly relaxed in r²SCAN with the channel's inner planes held. The barriers use this stack's line-up, HSE06 edges for the channel, and dielectric-dependent PBE0 edges for the vibrating glass. The channel is two mirrored halves, whose backs are capped with hydrogen and face each other across a gap.", "check_against_measurements": {"summary": "Barriers for holes were compared with 18 photoemission values from three groups, mostly of simple oxides on GaN. A change of insulator within one group's values was 0.63 eV off, against 1.03 eV for predicting no change, but among the metal oxides alone it was hardly better than predicting no change. Barriers for electrons failed the same check (1.6 eV off, no better than no change), and oxynitrides, the interface's own dipole and the other properties are unchecked.", "properties": {"barrier for holes": {"bar": "missed, with an error in a change of 0.63 eV, where 0.5 was allowed and predicting no change gives 1.03", "least_change_taken_as_resolved": "0.65 eV"}}, "failed": {"barrier for electrons": "an error in a change of 1.63 eV, against a bar of 0.50 and 1.60 for predicting no change"}}, "known_limit": "Against 12 measured cases on GaN and SiC, ten of this method's conduction edges were within about 0.8 eV, as often high as low. MgO's was about 3 eV too low, and that of an oxide of Al and Ti 1.5 eV too high. So a change in the barrier for electrons between insulators was no better than predicting none.", "caveats": ["By our own rule, a cell is partly crystallised if its cations' strongest Bragg peak is over half a perfect crystal's. Glassy ones have 0.15 to 0.4 of it, and some lie between.", "The hybrid's gaps of these glasses can miss those of real films by about 2 eV either way. Silica's is 9.9 eV against a measured 8.9 (Afanas'ev and Stesmans, 2000), and MgO's barriers on GaN are 2.3 eV for holes and 0.1 for electrons, against a measured 1.2 and 2.8 (Supardan and colleagues, 2019)."], "against_photoemission": "This very pair wasn't compared. In the check's ZrO₂ on GaN, the insulator's conduction edge over the channel's valence edge is 0.32 eV below one group's measured value, and the barrier for holes is 0.75 eV above one group's measured value. This design may miss by another amount.", "quench_ps": 13.8, "partly_crystallised": false, "strongest_bragg_peak_of_the_cations": 0.284, "barriers_ev": {"electrons": 1.303, "holes": 1.108}, "r2scan_gap_at_one_k_point_ev": 2.306, "largest_force_left_ev_angstrom": 0.153, "structure_from_learned_potential": {"lattice_angstrom": [[9.567, 5.524, 0.0], [-9.567, 5.524, 0.0], [0.0, 0.0, 44.955]], "sites_fractional": [["Ga", 0.0039, 0.5077, 0.6239], ["Ga", 0.1763, 0.8339, 0.6239], ["Ga", 0.0106, 0.0038, 0.6242], ["Ga", 0.1708, 0.3397, 0.6258], ["Ga", 0.338, 0.6683, 0.6202], ["Ga", 0.3443, 0.1736, 0.6239], ["Ga", 0.5027, 0.5052, 0.6249], ["Ga", 0.6667, 0.8387, 0.6228], ["Ga", 0.5113, 0.0139, 0.6204], ["Ga", 0.6731, 0.3452, 0.6244], ["Ga", 0.8336, 0.6725, 0.6261], ["Ga", 0.8427, 0.1732, 0.6256], ["N", 0.1716, 0.6692, 0.6086], ["N", 0.3382, 0.0046, 0.6089], ["N", 0.1738, 0.1727, 0.6114], ["N", 0.3364, 0.5003, 0.609], ["N", 0.5035, 0.8411, 0.6084], ["N", 0.505, 0.3405, 0.6097], ["N", 0.6682, 0.6718, 0.6099], ["N", 0.8417, 0.0048, 0.6108], ["N", 0.6806, 0.1807, 0.6096], ["N", 0.8374, 0.5098, 0.6102], ["N", 0.0062, 0.8343, 0.6111], ["N", 0.0057, 0.3405, 0.6106], ["Ga", 0.1667, 0.6669, 0.5657], ["Ga", 0.3332, 0.0003, 0.5659], ["Ga", 0.1678, 0.1679, 0.567], ["Ga", 0.3337, 0.4989, 0.5661], ["Ga", 0.5007, 0.8342, 0.5654], ["Ga", 0.5007, 0.3344, 0.5665], ["Ga", 0.6668, 0.6667, 0.5666], ["Ga", 0.8348, 0.0011, 0.5668], ["Ga", 0.6699, 0.1698, 0.5662], ["Ga", 0.8337, 0.5015, 0.5668], ["Ga", 0.0002, 0.8327, 0.567], ["Ga", 0.001, 0.3344, 0.567], ["N", 0.0, 0.5, 0.5521], ["N", 0.1667, 0.8333, 0.5521], ["N", 0.0, 0.0, 0.5521], ["N", 0.1667, 0.3333, 0.5521], ["N", 0.3333, 0.6667, 0.5521], ["N", 0.3333, 0.1667, 0.5521], ["N", 0.5, 0.5, 0.5521], ["N", 0.6667, 0.8333, 0.5521], ["N", 0.5, 0.0, 0.5521], ["N", 0.6667, 0.3333, 0.5521], ["N", 0.8333, 0.6667, 0.5521], ["N", 0.8333, 0.1667, 0.5521], ["Ga", 0.0, 0.5, 0.5086], ["Ga", 0.1667, 0.8333, 0.5086], ["Ga", 0.0, 0.0, 0.5086], ["Ga", 0.1667, 0.3333, 0.5086], ["Ga", 0.3333, 0.6667, 0.5086], ["Ga", 0.3333, 0.1667, 0.5086], ["Ga", 0.5, 0.5, 0.5086], ["Ga", 0.6667, 0.8333, 0.5086], ["Ga", 0.5, 0.0, 0.5086], ["Ga", 0.6667, 0.3333, 0.5086], ["Ga", 0.8333, 0.6667, 0.5086], ["Ga", 0.8333, 0.1667, 0.5086], ["N", 0.1667, 0.6667, 0.4943], ["N", 0.3333, 1.0, 0.4943], ["N", 0.1667, 0.1667, 0.4943], ["N", 0.3333, 0.5, 0.4943], ["N", 0.5, 0.8333, 0.4943], ["N", 0.5, 0.3333, 0.4943], ["N", 0.6667, 0.6667, 0.4943], ["N", 0.8333, 1.0, 0.4943], ["N", 0.6667, 0.1667, 0.4943], ["N", 0.8333, 0.5, 0.4943], ["N", 0.0, 0.8333, 0.4943], ["N", 1.0, 0.3333, 0.4943], ["Ga", 0.1667, 0.6667, 0.4508], ["Ga", 0.3333, 1.0, 0.4508], ["Ga", 0.1667, 0.1667, 0.4508], ["Ga", 0.3333, 0.5, 0.4508], ["Ga", 0.5, 0.8333, 0.4508], ["Ga", 0.5, 0.3333, 0.4508], ["Ga", 0.6667, 0.6667, 0.4508], ["Ga", 0.8333, 1.0, 0.4508], ["Ga", 0.6667, 0.1667, 0.4508], ["Ga", 0.8333, 0.5, 0.4508], ["Ga", 0.0, 0.8333, 0.4508], ["Ga", 1.0, 0.3333, 0.4508], ["N", 0.0, 0.5, 0.4366], ["N", 0.1667, 0.8333, 0.4366], ["N", 0.0, 0.0, 0.4366], ["N", 0.1667, 0.3333, 0.4366], ["N", 0.3333, 0.6667, 0.4366], ["N", 0.3333, 0.1667, 0.4366], ["N", 0.5, 0.5, 0.4366], ["N", 0.6667, 0.8333, 0.4366], ["N", 0.5, 0.0, 0.4366], ["N", 0.6667, 0.3333, 0.4366], ["N", 0.8333, 0.6667, 0.4366], ["N", 0.8333, 0.1667, 0.4366], ["Ga", 0.0, 0.5, 0.393], ["Ga", 0.1667, 0.8333, 0.393], ["Ga", 0.0, 0.0, 0.393], ["Ga", 0.1667, 0.3333, 0.393], ["Ga", 0.3333, 0.6667, 0.393], ["Ga", 0.3333, 0.1667, 0.393], ["Ga", 0.5, 0.5, 0.393], ["Ga", 0.6667, 0.8333, 0.393], ["Ga", 0.5, 0.0, 0.393], ["Ga", 0.6667, 0.3333, 0.393], ["Ga", 0.8333, 0.6667, 0.393], ["Ga", 0.8333, 0.1667, 0.393], ["N", 0.1667, 0.6667, 0.3788], ["N", 0.3333, 1.0, 0.3788], ["N", 0.1667, 0.1667, 0.3788], ["N", 0.3333, 0.5, 0.3788], ["N", 0.5, 0.8333, 0.3788], ["N", 0.5, 0.3333, 0.3788], ["N", 0.6667, 0.6667, 0.3788], ["N", 0.8333, 1.0, 0.3788], ["N", 0.6667, 0.1667, 0.3788], ["N", 0.8333, 0.5, 0.3788], ["N", 0.0, 0.8333, 0.3788], ["N", 1.0, 0.3333, 0.3788], ["H", 0.3333, 1.0, 0.3561], ["H", 0.1667, 0.1667, 0.3561], ["H", 0.3333, 0.5, 0.3561], ["H", 0.5, 0.8333, 0.3561], ["H", 0.6667, 0.6667, 0.3561], ["H", 0.6667, 0.1667, 0.3561], ["H", 0.8333, 0.5, 0.3561], ["H", 0.0, 0.8333, 0.3561], ["H", 1.0, 0.3333, 0.3561], ["Ga", 0.999, 0.4909, 0.0004], ["Ga", 0.1693, 0.8264, 0.9988], ["Ga", 0.9934, 0.988, 0.9991], ["Ga", 0.1692, 0.3276, 0.001], ["Ga", 0.3333, 0.6602, 0.9997], ["Ga", 0.3261, 0.155, 0.9997], ["Ga", 0.5143, 0.5073, 0.9968], ["Ga", 0.6694, 0.8312, 0.0021], ["Ga", 0.5013, 0.9934, 0.9984], ["Ga", 0.6644, 0.3288, 0.9999], ["Ga", 0.84, 0.6595, 0.0015], ["Ga", 0.8317, 0.1624, 0.003], ["N", 0.1655, 0.659, 0.0136], ["N", 0.3359, 0.9922, 0.0138], ["N", 0.161, 0.1567, 0.0138], ["N", 0.34, 0.4967, 0.0128], ["N", 0.4996, 0.8285, 0.0139], ["N", 0.4955, 0.3301, 0.0121], ["N", 0.6754, 0.6667, 0.0148], ["N", 0.8352, 0.9972, 0.0155], ["N", 0.6616, 0.1608, 0.0142], ["N", 0.8332, 0.4911, 0.015], ["N", 0.0051, 0.8282, 0.0143], ["N", 0.0022, 0.3284, 0.0151], ["Ga", 0.1665, 0.666, 0.0574], ["Ga", 0.3339, 0.9987, 0.0574], ["Ga", 0.1656, 0.1649, 0.0575], ["Ga", 0.3351, 0.4999, 0.057], ["Ga", 0.4997, 0.8333, 0.0577], ["Ga", 0.4991, 0.3334, 0.0566], ["Ga", 0.6673, 0.666, 0.058], ["Ga", 0.8344, 0.9996, 0.0584], ["Ga", 0.6651, 0.1658, 0.0578], ["Ga", 0.8334, 0.4986, 0.0581], ["Ga", 0.0012, 0.8331, 0.0577], ["Ga", 0.0007, 0.3333, 0.0583], ["N", 0.0, 0.5, 0.072], ["N", 0.1667, 0.8333, 0.072], ["N", 0.0, 0.0, 0.072], ["N", 0.1667, 0.3333, 0.072], ["N", 0.3333, 0.6667, 0.072], ["N", 0.3333, 0.1667, 0.072], ["N", 0.5, 0.5, 0.072], ["N", 0.6667, 0.8333, 0.072], ["N", 0.5, 0.0, 0.072], ["N", 0.6667, 0.3333, 0.072], ["N", 0.8333, 0.6667, 0.072], ["N", 0.8333, 0.1667, 0.072], ["Ga", 0.0, 0.5, 0.1155], ["Ga", 0.1667, 0.8333, 0.1155], ["Ga", 0.0, 0.0, 0.1155], ["Ga", 0.1667, 0.3333, 0.1155], ["Ga", 0.3333, 0.6667, 0.1155], ["Ga", 0.3333, 0.1667, 0.1155], ["Ga", 0.5, 0.5, 0.1155], ["Ga", 0.6667, 0.8333, 0.1155], ["Ga", 0.5, 0.0, 0.1155], ["Ga", 0.6667, 0.3333, 0.1155], ["Ga", 0.8333, 0.6667, 0.1155], ["Ga", 0.8333, 0.1667, 0.1155], ["N", 0.1667, 0.6667, 0.1298], ["N", 0.3333, 1.0, 0.1298], ["N", 0.1667, 0.1667, 0.1298], ["N", 0.3333, 0.5, 0.1298], ["N", 0.5, 0.8333, 0.1298], ["N", 0.5, 0.3333, 0.1298], ["N", 0.6667, 0.6667, 0.1298], ["N", 0.8333, 1.0, 0.1298], ["N", 0.6667, 0.1667, 0.1298], ["N", 0.8333, 0.5, 0.1298], ["N", 0.0, 0.8333, 0.1298], ["N", 1.0, 0.3333, 0.1298], ["Ga", 0.1667, 0.6667, 0.1733], ["Ga", 0.3333, 1.0, 0.1733], ["Ga", 0.1667, 0.1667, 0.1733], ["Ga", 0.3333, 0.5, 0.1733], ["Ga", 0.5, 0.8333, 0.1733], ["Ga", 0.5, 0.3333, 0.1733], ["Ga", 0.6667, 0.6667, 0.1733], ["Ga", 0.8333, 1.0, 0.1733], ["Ga", 0.6667, 0.1667, 0.1733], ["Ga", 0.8333, 0.5, 0.1733], ["Ga", 0.0, 0.8333, 0.1733], ["Ga", 1.0, 0.3333, 0.1733], ["N", 0.0, 0.5, 0.1876], ["N", 0.1667, 0.8333, 0.1876], ["N", 0.0, 0.0, 0.1876], ["N", 0.1667, 0.3333, 0.1876], ["N", 0.3333, 0.6667, 0.1876], ["N", 0.3333, 0.1667, 0.1876], ["N", 0.5, 0.5, 0.1876], ["N", 0.6667, 0.8333, 0.1876], ["N", 0.5, 0.0, 0.1876], ["N", 0.6667, 0.3333, 0.1876], ["N", 0.8333, 0.6667, 0.1876], ["N", 0.8333, 0.1667, 0.1876], ["Ga", 0.0, 0.5, 0.2311], ["Ga", 0.1667, 0.8333, 0.2311], ["Ga", 0.0, 0.0, 0.2311], ["Ga", 0.1667, 0.3333, 0.2311], ["Ga", 0.3333, 0.6667, 0.2311], ["Ga", 0.3333, 0.1667, 0.2311], ["Ga", 0.5, 0.5, 0.2311], ["Ga", 0.6667, 0.8333, 0.2311], ["Ga", 0.5, 0.0, 0.2311], ["Ga", 0.6667, 0.3333, 0.2311], ["Ga", 0.8333, 0.6667, 0.2311], ["Ga", 0.8333, 0.1667, 0.2311], ["N", 0.1667, 0.6667, 0.2453], ["N", 0.3333, 1.0, 0.2453], ["N", 0.1667, 0.1667, 0.2453], ["N", 0.3333, 0.5, 0.2453], ["N", 0.5, 0.8333, 0.2453], ["N", 0.5, 0.3333, 0.2453], ["N", 0.6667, 0.6667, 0.2453], ["N", 0.8333, 1.0, 0.2453], ["N", 0.6667, 0.1667, 0.2453], ["N", 0.8333, 0.5, 0.2453], ["N", 0.0, 0.8333, 0.2453], ["N", 1.0, 0.3333, 0.2453], ["H", 0.3333, 1.0, 0.268], ["H", 0.1667, 0.1667, 0.268], ["H", 0.3333, 0.5, 0.268], ["H", 0.5, 0.8333, 0.268], ["H", 0.6667, 0.6667, 0.268], ["H", 0.6667, 0.1667, 0.268], ["H", 0.8333, 0.5, 0.268], ["H", 0.0, 0.8333, 0.268], ["H", 1.0, 0.3333, 0.268], ["O", 0.3613, 0.715, 0.8964], ["O", 0.7325, 0.5576, 0.9043], ["O", 0.4941, 0.4436, 0.8291], ["O", 0.1803, 0.1118, 0.9086], ["O", 0.298, 0.4126, 0.7847], ["Zr", 0.3675, 0.3372, 0.7459], ["O", 0.6603, 0.3657, 0.6651], ["O", 0.3675, 0.1565, 0.6647], ["O", 0.2471, 0.1705, 0.7774], ["O", 0.1451, 0.6637, 0.7702], ["O", 0.0274, 0.9862, 0.6667], ["O", 0.8043, 0.6927, 0.6669], ["Zr", 0.3391, 0.0081, 0.8576], ["Zr", 0.3542, 0.8072, 0.7508], ["O", 0.217, 0.8475, 0.8302], ["La", 0.3643, 0.5036, 0.9264], ["Zr", 0.1745, 0.9852, 0.7576], ["O", 0.6774, 0.752, 0.7842], ["O", 0.9572, 0.9278, 0.9589], ["O", 0.0817, 0.4166, 0.8076], ["Zr", 0.8604, 0.8956, 0.8116], ["O", 0.6885, 0.8264, 0.9068], ["O", 0.8531, 0.0316, 0.7191], ["Zr", 0.2951, 0.2597, 0.8193], ["O", 0.295, 0.9407, 0.9021], ["Zr", 0.7079, 0.0005, 0.9316], ["Zr", 0.6488, 0.5406, 0.6987], ["O", 0.7669, 0.2917, 0.9071], ["O", 0.2029, 0.3788, 0.7292], ["Zr", 0.4363, 0.8582, 0.6838], ["O", 0.99, 0.5758, 0.9015], ["O", 0.2276, 0.0974, 0.8476], ["O", 0.6879, 0.8505, 0.9614], ["O", 0.5493, 0.9327, 0.7714], ["O", 0.5636, 0.5681, 0.9569], ["Zr", 0.1162, 0.9488, 0.9318], ["O", 0.7321, 0.8837, 0.8439], ["O", 0.3735, 0.6498, 0.7674], ["O", 0.8338, 0.5465, 0.7174], ["O", 0.6613, 0.8622, 0.6637], ["O", 0.3951, 0.9939, 0.7095], ["Zr", 0.6984, 0.1842, 0.8675], ["Zr", 0.9031, 0.6458, 0.8728], ["La", 0.1727, 0.5228, 0.8581], ["O", 0.8833, 0.1851, 0.666], ["O", 0.7442, 0.2342, 0.7131], ["La", 0.0493, 0.1387, 0.8739], ["O", 0.8993, 0.235, 0.8545], ["O", 0.2598, 0.6876, 0.7116], ["O", 0.8201, 0.0271, 0.7816], ["O", 0.5436, 0.0399, 0.6612], ["O", 0.3308, 0.6638, 0.9584], ["O", 0.1851, 0.3618, 0.6669], ["Zr", 0.6936, 0.8886, 0.7508], ["O", 0.898, 0.1141, 0.9133], ["Zr", 0.9275, 0.2398, 0.7067], ["Zr", 0.5584, 0.4446, 0.8743], ["Zr", 0.1514, 0.4735, 0.7656], ["O", 0.6354, 0.2579, 0.7691], ["Zr", 0.5576, 0.7958, 0.8694], ["O", 0.5173, 0.5976, 0.8805], ["O", 0.1016, 0.8457, 0.72], ["O", 0.6627, 0.3358, 0.959], ["O", 0.43, 0.6755, 0.833], ["O", 0.4954, 0.5132, 0.6662], ["O", 0.5429, 0.4503, 0.7745], ["O", 0.2889, 0.1021, 0.9605], ["O", 0.6084, 0.0004, 0.892], ["Zr", 0.0462, 0.6391, 0.701], ["Zr", 0.7652, 0.7398, 0.9367], ["O", 0.361, 0.6732, 0.6611], ["Zr", 0.9994, 0.2987, 0.9366], ["Zr", 0.5349, 0.0784, 0.7972], ["Zr", 0.2074, 0.002, 0.688], ["O", 0.7277, 0.7489, 0.719], ["O", 0.5352, 0.3351, 0.718], ["Zr", 0.4793, 0.5957, 0.7984], ["O", 0.9781, 0.4555, 0.9588], ["O", 0.3297, 0.9597, 0.7724], ["Zr", 0.333, 0.8124, 0.9322], ["O", 0.8506, 0.638, 0.9602], ["O", 0.9171, 0.766, 0.8346], ["O", 0.8427, 0.517, 0.7857], ["O", 0.0137, 0.4584, 0.7218], ["O", 0.7224, 0.2242, 0.8183], ["O", 0.5049, 0.9756, 0.9536], ["O", 0.51, 0.9981, 0.8396], ["Zr", 0.8224, 0.8813, 0.686], ["O", 0.53, 0.8432, 0.7198], ["O", 0.1634, 0.328, 0.9598], ["Zr", 0.913, 0.22, 0.8086], ["Zr", 0.0446, 0.7126, 0.8074], ["O", 0.0082, 0.5472, 0.6634], ["Zr", 0.8341, 0.4739, 0.933], ["Zr", 0.8156, 0.3973, 0.7484], ["O", 0.9473, 0.814, 0.9043], ["Zr", 0.6459, 0.3968, 0.8056], ["O", 0.7309, 0.4721, 0.8491], ["O", 0.0111, 0.5895, 0.842], ["O", 0.1272, 0.3873, 0.9021], ["O", 0.2114, 0.8375, 0.6651], ["O", 0.0066, 0.1014, 0.82], ["O", 0.5218, 0.2106, 0.8737], ["La", 0.474, 0.1863, 0.9279], ["O", 0.1782, 0.8155, 0.9566], ["O", 0.8196, 0.1575, 0.9623], ["O", 0.4685, 0.522, 0.7206], ["O", 0.9301, 0.3009, 0.7632], ["Zr", 0.3232, 0.5145, 0.6914], ["O", 0.4574, 0.1985, 0.8141], ["O", 0.2233, 0.3436, 0.8485], ["Zr", 0.557, 0.1987, 0.6919], ["O", 0.241, 0.1344, 0.7227], ["O", 0.0079, 0.8648, 0.7822], ["O", 0.4396, 0.3557, 0.909]]}, "structure_after_r2scan": {"lattice_angstrom": [[9.567, 5.524, 0.0], [-9.567, 5.524, 0.0], [0.0, 0.0, 44.955]], "sites_fractional": [["Ga", 0.0001, 0.5057, 0.6248], ["Ga", 0.1681, 0.8353, 0.623], ["Ga", 0.0008, 0.0034, 0.6232], ["Ga", 0.1669, 0.3347, 0.6234], ["Ga", 0.3335, 0.6674, 0.6219], ["Ga", 0.3383, 0.1722, 0.6226], ["Ga", 0.4994, 0.5048, 0.6244], ["Ga", 0.67, 0.8389, 0.6235], ["Ga", 0.5051, 0.0066, 0.6222], ["Ga", 0.6674, 0.3428, 0.625], ["Ga", 0.8316, 0.6695, 0.6275], ["Ga", 0.8394, 0.1744, 0.6273], ["N", 0.1679, 0.6696, 0.6093], ["N", 0.3355, 0.0031, 0.609], ["N", 0.1686, 0.1687, 0.6097], ["N", 0.3334, 0.5019, 0.609], ["N", 0.5017, 0.8366, 0.6097], ["N", 0.501, 0.3399, 0.6094], ["N", 0.6682, 0.6699, 0.6105], ["N", 0.837, 0.0087, 0.61], ["N", 0.6731, 0.1759, 0.6112], ["N", 0.8335, 0.5065, 0.6106], ["N", 0.9987, 0.8335, 0.6107], ["N", 0.002, 0.3394, 0.6106], ["Ga", 0.1663, 0.6666, 0.5661], ["Ga", 0.3334, 0.0002, 0.5659], ["Ga", 0.1669, 0.1669, 0.5662], ["Ga", 0.3336, 0.4998, 0.566], ["Ga", 0.5005, 0.8337, 0.5661], ["Ga", 0.5005, 0.3346, 0.5663], ["Ga", 0.6674, 0.6667, 0.567], ["Ga", 0.834, 0.002, 0.5667], ["Ga", 0.6689, 0.169, 0.5671], ["Ga", 0.8332, 0.5014, 0.5671], ["Ga", 0.9988, 0.8323, 0.5669], ["Ga", 0.9998, 0.334, 0.567], ["N", 0.0, 0.5, 0.5521], ["N", 0.1667, 0.8333, 0.5521], ["N", 0.0, 0.0, 0.5521], ["N", 0.1667, 0.3333, 0.5521], ["N", 0.3333, 0.6667, 0.5521], ["N", 0.3333, 0.1667, 0.5521], ["N", 0.5, 0.5, 0.5521], ["N", 0.6667, 0.8333, 0.5521], ["N", 0.5, 0.0, 0.5521], ["N", 0.6667, 0.3333, 0.5521], ["N", 0.8333, 0.6667, 0.5521], ["N", 0.8333, 0.1667, 0.5521], ["Ga", 0.0, 0.5, 0.5086], ["Ga", 0.1667, 0.8333, 0.5086], ["Ga", 0.0, 0.0, 0.5086], ["Ga", 0.1667, 0.3333, 0.5086], ["Ga", 0.3333, 0.6667, 0.5086], ["Ga", 0.3333, 0.1667, 0.5086], ["Ga", 0.5, 0.5, 0.5086], ["Ga", 0.6667, 0.8333, 0.5086], ["Ga", 0.5, 0.0, 0.5086], ["Ga", 0.6667, 0.3333, 0.5086], ["Ga", 0.8333, 0.6667, 0.5086], ["Ga", 0.8333, 0.1667, 0.5086], ["N", 0.1667, 0.6667, 0.4943], ["N", 0.3333, 1.0, 0.4943], ["N", 0.1667, 0.1667, 0.4943], ["N", 0.3333, 0.5, 0.4943], ["N", 0.5, 0.8333, 0.4943], ["N", 0.5, 0.3333, 0.4943], ["N", 0.6667, 0.6667, 0.4943], ["N", 0.8333, 1.0, 0.4943], ["N", 0.6667, 0.1667, 0.4943], ["N", 0.8333, 0.5, 0.4943], ["N", 0.0, 0.8333, 0.4943], ["N", 1.0, 0.3333, 0.4943], ["Ga", 0.1667, 0.6667, 0.4508], ["Ga", 0.3333, 1.0, 0.4508], ["Ga", 0.1667, 0.1667, 0.4508], ["Ga", 0.3333, 0.5, 0.4508], ["Ga", 0.5, 0.8333, 0.4508], ["Ga", 0.5, 0.3333, 0.4508], ["Ga", 0.6667, 0.6667, 0.4508], ["Ga", 0.8333, 1.0, 0.4508], ["Ga", 0.6667, 0.1667, 0.4508], ["Ga", 0.8333, 0.5, 0.4508], ["Ga", 0.0, 0.8333, 0.4508], ["Ga", 1.0, 0.3333, 0.4508], ["N", 0.0, 0.5, 0.4366], ["N", 0.1667, 0.8333, 0.4366], ["N", 0.0, 0.0, 0.4366], ["N", 0.1667, 0.3333, 0.4366], ["N", 0.3333, 0.6667, 0.4366], ["N", 0.3333, 0.1667, 0.4366], ["N", 0.5, 0.5, 0.4366], ["N", 0.6667, 0.8333, 0.4366], ["N", 0.5, 0.0, 0.4366], ["N", 0.6667, 0.3333, 0.4366], ["N", 0.8333, 0.6667, 0.4366], ["N", 0.8333, 0.1667, 0.4366], ["Ga", 0.0, 0.5, 0.393], ["Ga", 0.1667, 0.8333, 0.393], ["Ga", 0.0, 0.0, 0.393], ["Ga", 0.1667, 0.3333, 0.393], ["Ga", 0.3333, 0.6667, 0.393], ["Ga", 0.3333, 0.1667, 0.393], ["Ga", 0.5, 0.5, 0.393], ["Ga", 0.6667, 0.8333, 0.393], ["Ga", 0.5, 0.0, 0.393], ["Ga", 0.6667, 0.3333, 0.393], ["Ga", 0.8333, 0.6667, 0.393], ["Ga", 0.8333, 0.1667, 0.393], ["N", 0.1667, 0.6667, 0.3788], ["N", 0.3333, 1.0, 0.3788], ["N", 0.1667, 0.1667, 0.3788], ["N", 0.3333, 0.5, 0.3788], ["N", 0.5, 0.8333, 0.3788], ["N", 0.5, 0.3333, 0.3788], ["N", 0.6667, 0.6667, 0.3788], ["N", 0.8333, 1.0, 0.3788], ["N", 0.6667, 0.1667, 0.3788], ["N", 0.8333, 0.5, 0.3788], ["N", 0.0, 0.8333, 0.3788], ["N", 1.0, 0.3333, 0.3788], ["H", 0.3333, 1.0, 0.3561], ["H", 0.1667, 0.1667, 0.3561], ["H", 0.3333, 0.5, 0.3561], ["H", 0.5, 0.8333, 0.3561], ["H", 0.6667, 0.6667, 0.3561], ["H", 0.6667, 0.1667, 0.3561], ["H", 0.8333, 0.5, 0.3561], ["H", 0.0, 0.8333, 0.3561], ["H", 1.0, 0.3333, 0.3561], ["Ga", 0.995, 0.4883, 0.9988], ["Ga", 0.1634, 0.8267, 0.9981], ["Ga", 0.9899, 0.9875, 0.001], ["Ga", 0.1672, 0.3303, 0.0015], ["Ga", 0.3315, 0.6661, 0.9992], ["Ga", 0.3206, 0.1568, 0.9989], ["Ga", 0.5074, 0.5067, 0.9967], ["Ga", 0.6666, 0.8311, 0.0025], ["Ga", 0.4973, 0.996, 0.9994], ["Ga", 0.6625, 0.3307, 0.0003], ["Ga", 0.8363, 0.6603, 0.0002], ["Ga", 0.8304, 0.1621, 0.0025], ["N", 0.1612, 0.6593, 0.0129], ["N", 0.3305, 0.9942, 0.0134], ["N", 0.1582, 0.1582, 0.0144], ["N", 0.3373, 0.5014, 0.013], ["N", 0.4979, 0.8311, 0.0143], ["N", 0.4915, 0.33, 0.0121], ["N", 0.6717, 0.6655, 0.0145], ["N", 0.8312, 0.9966, 0.0162], ["N", 0.6616, 0.1629, 0.0142], ["N", 0.8321, 0.4934, 0.0146], ["N", 0.0009, 0.8263, 0.0148], ["N", 0.9991, 0.3284, 0.0152], ["Ga", 0.1655, 0.6657, 0.0569], ["Ga", 0.3328, 0.9991, 0.0571], ["Ga", 0.1655, 0.1654, 0.0577], ["Ga", 0.335, 0.501, 0.0569], ["Ga", 0.4994, 0.8333, 0.0577], ["Ga", 0.4982, 0.3333, 0.0565], ["Ga", 0.6674, 0.6659, 0.0577], ["Ga", 0.8337, 0.9998, 0.0587], ["Ga", 0.6654, 0.1661, 0.0577], ["Ga", 0.8337, 0.4994, 0.0577], ["Ga", 0.0004, 0.8321, 0.0578], ["Ga", 0.0002, 0.3334, 0.0581], ["N", 0.0, 0.5, 0.072], ["N", 0.1667, 0.8333, 0.072], ["N", 0.0, 0.0, 0.072], ["N", 0.1667, 0.3333, 0.072], ["N", 0.3333, 0.6667, 0.072], ["N", 0.3333, 0.1667, 0.072], ["N", 0.5, 0.5, 0.072], ["N", 0.6667, 0.8333, 0.072], ["N", 0.5, 0.0, 0.072], ["N", 0.6667, 0.3333, 0.072], ["N", 0.8333, 0.6667, 0.072], ["N", 0.8333, 0.1667, 0.072], ["Ga", 0.0, 0.5, 0.1155], ["Ga", 0.1667, 0.8333, 0.1155], ["Ga", 0.0, 0.0, 0.1155], ["Ga", 0.1667, 0.3333, 0.1155], ["Ga", 0.3333, 0.6667, 0.1155], ["Ga", 0.3333, 0.1667, 0.1155], ["Ga", 0.5, 0.5, 0.1155], ["Ga", 0.6667, 0.8333, 0.1155], ["Ga", 0.5, 0.0, 0.1155], ["Ga", 0.6667, 0.3333, 0.1155], ["Ga", 0.8333, 0.6667, 0.1155], ["Ga", 0.8333, 0.1667, 0.1155], ["N", 0.1667, 0.6667, 0.1298], ["N", 0.3333, 1.0, 0.1298], ["N", 0.1667, 0.1667, 0.1298], ["N", 0.3333, 0.5, 0.1298], ["N", 0.5, 0.8333, 0.1298], ["N", 0.5, 0.3333, 0.1298], ["N", 0.6667, 0.6667, 0.1298], ["N", 0.8333, 1.0, 0.1298], ["N", 0.6667, 0.1667, 0.1298], ["N", 0.8333, 0.5, 0.1298], ["N", 0.0, 0.8333, 0.1298], ["N", 1.0, 0.3333, 0.1298], ["Ga", 0.1667, 0.6667, 0.1733], ["Ga", 0.3333, 1.0, 0.1733], ["Ga", 0.1667, 0.1667, 0.1733], ["Ga", 0.3333, 0.5, 0.1733], ["Ga", 0.5, 0.8333, 0.1733], ["Ga", 0.5, 0.3333, 0.1733], ["Ga", 0.6667, 0.6667, 0.1733], ["Ga", 0.8333, 1.0, 0.1733], ["Ga", 0.6667, 0.1667, 0.1733], ["Ga", 0.8333, 0.5, 0.1733], ["Ga", 0.0, 0.8333, 0.1733], ["Ga", 1.0, 0.3333, 0.1733], ["N", 0.0, 0.5, 0.1876], ["N", 0.1667, 0.8333, 0.1876], ["N", 0.0, 0.0, 0.1876], ["N", 0.1667, 0.3333, 0.1876], ["N", 0.3333, 0.6667, 0.1876], ["N", 0.3333, 0.1667, 0.1876], ["N", 0.5, 0.5, 0.1876], ["N", 0.6667, 0.8333, 0.1876], ["N", 0.5, 0.0, 0.1876], ["N", 0.6667, 0.3333, 0.1876], ["N", 0.8333, 0.6667, 0.1876], ["N", 0.8333, 0.1667, 0.1876], ["Ga", 0.0, 0.5, 0.2311], ["Ga", 0.1667, 0.8333, 0.2311], ["Ga", 0.0, 0.0, 0.2311], ["Ga", 0.1667, 0.3333, 0.2311], ["Ga", 0.3333, 0.6667, 0.2311], ["Ga", 0.3333, 0.1667, 0.2311], ["Ga", 0.5, 0.5, 0.2311], ["Ga", 0.6667, 0.8333, 0.2311], ["Ga", 0.5, 0.0, 0.2311], ["Ga", 0.6667, 0.3333, 0.2311], ["Ga", 0.8333, 0.6667, 0.2311], ["Ga", 0.8333, 0.1667, 0.2311], ["N", 0.1667, 0.6667, 0.2453], ["N", 0.3333, 1.0, 0.2453], ["N", 0.1667, 0.1667, 0.2453], ["N", 0.3333, 0.5, 0.2453], ["N", 0.5, 0.8333, 0.2453], ["N", 0.5, 0.3333, 0.2453], ["N", 0.6667, 0.6667, 0.2453], ["N", 0.8333, 1.0, 0.2453], ["N", 0.6667, 0.1667, 0.2453], ["N", 0.8333, 0.5, 0.2453], ["N", 0.0, 0.8333, 0.2453], ["N", 1.0, 0.3333, 0.2453], ["H", 0.3333, 1.0, 0.268], ["H", 0.1667, 0.1667, 0.268], ["H", 0.3333, 0.5, 0.268], ["H", 0.5, 0.8333, 0.268], ["H", 0.6667, 0.6667, 0.268], ["H", 0.6667, 0.1667, 0.268], ["H", 0.8333, 0.5, 0.268], ["H", 0.0, 0.8333, 0.268], ["H", 1.0, 0.3333, 0.268], ["O", 0.3217, 0.7142, 0.8958], ["O", 0.6998, 0.5604, 0.9033], ["O", 0.4231, 0.4072, 0.831], ["O", 0.0733, 0.1258, 0.9171], ["O", 0.2252, 0.3808, 0.7869], ["Zr", 0.2947, 0.3158, 0.7499], ["O", 0.6425, 0.357, 0.6654], ["O", 0.3506, 0.1631, 0.6638], ["O", 0.1881, 0.1405, 0.7791], ["O", 0.0994, 0.6427, 0.7756], ["O", 0.0122, 0.9956, 0.6647], ["O", 0.8205, 0.6773, 0.6701], ["Zr", 0.3156, 0.0193, 0.8596], ["Zr", 0.3001, 0.7772, 0.7545], ["O", 0.2056, 0.8524, 0.8324], ["La", 0.3411, 0.5142, 0.927], ["Zr", 0.1208, 0.9688, 0.7553], ["O", 0.6183, 0.7266, 0.784], ["O", 0.9501, 0.9241, 0.9619], ["O", 0.0135, 0.3905, 0.8081], ["Zr", 0.8059, 0.8698, 0.8084], ["O", 0.6505, 0.8206, 0.9067], ["O", 0.8189, 0.0101, 0.7208], ["Zr", 0.2164, 0.2249, 0.8232], ["O", 0.2677, 0.9665, 0.9049], ["Zr", 0.6735, 0.9881, 0.9335], ["Zr", 0.6166, 0.5231, 0.7001], ["O", 0.7272, 0.3005, 0.9045], ["O", 0.146, 0.3645, 0.728], ["Zr", 0.3608, 0.8413, 0.6866], ["O", 0.9628, 0.5825, 0.8984], ["O", 0.1724, 0.0771, 0.8552], ["O", 0.6773, 0.8436, 0.9617], ["O", 0.4921, 0.9032, 0.7737], ["O", 0.5435, 0.5617, 0.9568], ["Zr", 0.1012, 0.9715, 0.9326], ["O", 0.6954, 0.8723, 0.8444], ["O", 0.3166, 0.6129, 0.7665], ["O", 0.7938, 0.5459, 0.7207], ["O", 0.697, 0.8567, 0.6633], ["O", 0.3516, 0.0029, 0.7096], ["Zr", 0.6633, 0.1616, 0.87], ["Zr", 0.8626, 0.644, 0.8709], ["La", 0.1122, 0.4954, 0.8595], ["O", 0.8714, 0.1989, 0.668], ["O", 0.6983, 0.1984, 0.714], ["La", 0.9421, 0.0437, 0.8717], ["O", 0.8503, 0.2024, 0.8529], ["O", 0.1901, 0.7073, 0.7152], ["O", 0.7621, 0.9989, 0.7812], ["O", 0.5077, 0.0108, 0.6635], ["O", 0.3308, 0.6903, 0.9582], ["O", 0.1826, 0.3382, 0.6641], ["Zr", 0.6384, 0.8632, 0.7488], ["O", 0.8277, 0.1142, 0.9062], ["Zr", 0.8911, 0.2255, 0.7104], ["Zr", 0.5161, 0.4404, 0.8739], ["Zr", 0.0818, 0.4496, 0.7664], ["O", 0.5677, 0.2151, 0.7719], ["Zr", 0.5079, 0.7888, 0.8687], ["O", 0.4758, 0.5928, 0.88], ["O", 0.0255, 0.8548, 0.7147], ["O", 0.6593, 0.3382, 0.9597], ["O", 0.3829, 0.6586, 0.8329], ["O", 0.4838, 0.5162, 0.6654], ["O", 0.4729, 0.417, 0.7766], ["O", 0.2757, 0.115, 0.9589], ["O", 0.5409, 0.984, 0.8991], ["Zr", 0.983, 0.6286, 0.6993], ["Zr", 0.7383, 0.726, 0.9351], ["O", 0.3282, 0.6627, 0.664], ["Zr", 0.9999, 0.255, 0.934], ["Zr", 0.4794, 0.049, 0.7998], ["Zr", 0.1847, 0.0165, 0.6868], ["O", 0.6786, 0.7249, 0.7199], ["O", 0.5475, 0.3301, 0.7208], ["Zr", 0.4202, 0.566, 0.7993], ["O", 0.9641, 0.4415, 0.9583], ["O", 0.2575, 0.9236, 0.7733], ["Zr", 0.3214, 0.8311, 0.9306], ["O", 0.8338, 0.6345, 0.9586], ["O", 0.9042, 0.7925, 0.8374], ["O", 0.7626, 0.4747, 0.7837], ["O", 0.9543, 0.4476, 0.7243], ["O", 0.668, 0.208, 0.8209], ["O", 0.4946, 0.9872, 0.9563], ["O", 0.4841, 0.9777, 0.844], ["Zr", 0.8298, 0.8653, 0.6914], ["O", 0.4653, 0.8167, 0.7207], ["O", 0.1687, 0.336, 0.9609], ["Zr", 0.8542, 0.1938, 0.8077], ["Zr", 0.0374, 0.7374, 0.8094], ["O", 0.9948, 0.5358, 0.6644], ["Zr", 0.8341, 0.4709, 0.9326], ["Zr", 0.7416, 0.3672, 0.7467], ["O", 0.9229, 0.826, 0.9039], ["Zr", 0.5861, 0.3646, 0.8068], ["O", 0.6863, 0.487, 0.8458], ["O", 0.9695, 0.591, 0.8394], ["O", 0.1013, 0.4077, 0.9064], ["O", 0.1834, 0.8434, 0.6647], ["O", 0.9604, 0.0793, 0.8176], ["O", 0.4959, 0.2092, 0.873], ["La", 0.4777, 0.204, 0.9281], ["O", 0.1642, 0.8257, 0.9561], ["O", 0.8221, 0.1424, 0.9619], ["O", 0.4203, 0.4727, 0.7195], ["O", 0.8717, 0.2714, 0.7622], ["Zr", 0.2987, 0.4905, 0.6888], ["O", 0.3885, 0.1534, 0.8183], ["O", 0.1476, 0.3096, 0.8508], ["Zr", 0.5315, 0.1853, 0.6909], ["O", 0.2018, 0.1347, 0.723], ["O", 0.9581, 0.8443, 0.7811], ["O", 0.4004, 0.3459, 0.9088]]}, "definitions": "The barrier for holes is the channel's valence edge less the insulator's, and that for electrons is the insulator's conduction edge less the channel's. By our own rule, the glass's valence edge passes over one filled level for every 20 anions, which in oxides usually puts it 0.2 to 0.7 eV under the highest, and with nitrogen can put it further. Its conduction edge passes over up to as many empty levels that are spread over fewer than ten atoms.", "run_times": ["r²SCAN and HSE06 on the channel's crystal (4 atoms): 11 s on 16 vCPUs (Intel Xeon).", "melt, quench and vibrations of the glass with PET-MAD, 6 runs (103 atoms): 1,222 to 3,414 s each on 4 vCPUs (AMD EPYC, Intel Xeon).", "r²SCAN relaxation of the glass in the DFT code, 6 runs (103 atoms): 112 to 885 s each on 16 vCPUs (AMD EPYC, Intel Xeon).", "levels of the glass in the DFT code, once with HSE06 and twice with dielectric-dependent PBE0, 6 runs (103 atoms): 249 to 346 s each on 16 vCPUs (AMD EPYC, Intel Xeon).", "melt and quench of the insulator on the channel with PET-MAD, 10 runs (283 atoms): 774 to 5,680 s each on 16 vCPUs (AMD EPYC, Intel Xeon).", "r²SCAN relaxation of the stack in the DFT code, 10 runs (373 atoms): 333 to 715 s each on 16 vCPUs (AMD EPYC, Intel Xeon)."]}